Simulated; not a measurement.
{"material": "amorphous SiO₂/largely crystalline HfO₂ with an oxide layer of 50% Li and 50% Mg", "family": "dipole layers between amorphous silica and largely crystalline hafnia", "design": {"dopant": "Li", "codopant": "Mg", "share": 50}, "added_cations_1e14_per_cm2": {"Li": 3.63, "Mg": 3.63}, "method": "Learned potentials made this structure. NEP89 quenched the two films, and PET-MAD relaxed them, and then, with every mass set to 25 u, melted the middle of the stack at 5000 K, held it at 3200 K for 4.5 ps, cooled it to 1400 K in 9 ps and then to 100 K, and relaxed it. r²SCAN at 500 eV (PAW, Γ point, dipole correction) then relaxed it for up to 12 steps, towards 0.12 eV/Å. Atoms tagged 0 stayed where the potentials put them, and those tagged 2 moved as one body. The undoped stacks' and crystalline oxides' values were calculated beforehand in the DFT code, with the same PAW files. A threshold shift is the vacuum step of a blank, which is the same stack with a layer of HfO₂, less this stack's.", "check_against_measurements": "This method missed its check: for six elements, differences between mean shifts were 0.32 V off, where 0.25 was allowed and predicting no change gives 0.44. That supports a large change's direction, and not its size. The other quantities are unchecked. No measured shift was compared for Li.", "limits": "There is no silicon channel, gate metal or fixed charge, and the layer was put at the interface by hand. The potentials have no explicit long-range electrostatics. PET-MAD's energies favour large dipoles more than r²SCAN's do, so it probably exaggerates differences between layers. The slab's free faces can set its gap. The melt's height is fixed by an assumed volume for each oxide, which the added thickness mostly repeats.", "note": "This is one small glass. Its step scatters from glass to glass by 0.6 to 1.2 V, depending on the layer, so only the mean of many is a prediction. A state's shares are as the DFT code divides it among the atoms, and another division would give other shares.", "zero_of_the_shifts": "The blank only adds HfO₂ to HfO₂, which should shift nothing, yet its vacuum step lies 0.26 ± 0.05 V from that of the stack with no layer, for an unknown cause. So the zero of these shifts is unsure by about that much, and those from the blank were mostly more negative than the measured ones.", "threshold_shift_of_all_cells_V": {"mean": -0.678, "standard_error": 0.085, "cells": 128, "mean_from_the_stack_with_no_layer": -0.414}, "r2SCAN": {"vacuum_step_hafnia_less_silica_eV": -1.399, "slab_gap_eV": 3.914, "highest_filled_state_shares": {"Si": 0.0, "O": 0.95, "Hf": 0.04, "Mg": 0.0, "Li": 0.0}, "lowest_empty_state_shares": {"Si": 0.01, "O": 0.4, "Hf": 0.55, "Mg": 0.01, "Li": 0.04}, "threshold_shift_V": -0.074, "largest_force_left_eV_per_angstrom": 0.701, "dopants": {"Li": {"effective_coordination_number": 2.75, "oxygen_bond_angstrom": 1.969, "share_of_its_oxygens_on_Si": 0.4, "share_of_its_oxygens_on_Hf": 0.9}, "Mg": {"effective_coordination_number": 3.82, "oxygen_bond_angstrom": 1.979, "share_of_its_oxygens_on_Si": 0.57, "share_of_its_oxygens_on_Hf": 0.5}}, "Si_O_Si_bridges": 39, "oxygens_on_one_Si": 18, "O_O_bonds": 0}, "structure_from_the_learned_potentials": {"cell_angstrom": [10.5, 10.5, 28.0], "elements": "Si Si O O O O O Si O O Si O O O Si O O O Si O O Si Si O O O O Si O O O O Si O Si O Si O Si O O O O O Si O Si Si Si O O Si Si O O O O O O Si O O O O O Si O Si Si O Si O O O O Hf O Hf Hf Hf O O O O O O Hf Hf Hf O O O Hf Hf Hf O O O O O Hf O O O O Hf Hf O O Hf O Hf O O O Hf Hf O O O Hf Hf O O Hf O Hf Hf O Hf O Hf O O O O O O O O O O O O Mg O Li Mg O O O O Li Li Mg Li Mg O", "tags": "00011101010000001100100100011011000111101101111110000000010110110001011022212212211211211212211211212222111122221212121212111122212211111111222211111111111111", "positions_angstrom": [[7.484, 8.54, 6.369], [7.099, 0.85, 6.357], [1.597, 6.34, 6.026], [2.747, 0.252, 13.421], [4.043, 6.268, 10.725], [8.268, 0.447, 11.604], [4.735, 9.194, 9.035], [2.67, 7.006, 11.176], [6.748, 2.186, 5.491], [9.597, 2.863, 11.622], [2.865, 2.581, 6.494], [6.34, 3.605, 7.601], [8.898, 7.745, 6.415], [1.711, 3.65, 6.057], [1.023, 4.974, 6.668], [5.766, 0.5, 7.257], [9.362, 8.617, 15.711], [9.876, 4.652, 9.88], [5.43, 6.338, 6.132], [4.28, 2.982, 5.854], [5.648, 4.759, 12.295], [6.027, 9.98, 8.507], [9.657, 0.68, 8.187], [8.456, 8.495, 10.997], [5.428, 6.012, 7.747], [2.886, 7.628, 7.983], [1.308, 4.886, 8.27], [4.528, 5.184, 16.416], [1.342, 6.336, 10.552], [9.919, 5.189, 6.476], [6.686, 0.345, 9.657], [9.579, 8.188, 13.142], [6.574, 5.019, 8.384], [10.076, 2.051, 8.982], [5.82, 3.424, 6.06], [1.492, 3.128, 10.326], [6.739, 0.942, 11.151], [1.498, 7.509, 16.922], [10.297, 8.018, 14.531], [6.456, 7.503, 5.702], [3.133, 1.143, 10.434], [8.191, 6.133, 12.025], [7.07, 8.876, 7.917], [0.295, 6.514, 14.771], [4.913, 4.876, 10.885], [6.333, 4.962, 9.967], [8.243, 7.663, 12.376], [1.696, 0.02, 14.629], [9.288, 9.889, 10.858], [3.097, 2.569, 8.093], [2.08, 8.963, 5.897], [1.762, 10.338, 6.728], [2.645, 7.499, 6.378], [8.332, 1.097, 7.377], [2.472, 10.2, 8.171], [7.482, 9.965, 5.557], [10.321, 6.966, 8.427], [2.673, 8.582, 10.485], [4.007, 6.961, 5.689], [0.465, 5.754, 9.344], [1.193, 8.916, 14.503], [2.395, 1.121, 5.973], [9.492, 10.013, 9.268], [4.021, 3.674, 10.308], [0.201, 0.15, 7.057], [9.241, 6.435, 7.306], [7.943, 5.784, 7.997], [10.38, 3.095, 10.217], [3.154, 8.936, 8.905], [0.155, 10.318, 11.637], [2.94, 2.566, 9.753], [5.884, 4.93, 5.404], [5.749, 4.073, 20.579], [5.751, 7.574, 20.572], [8.276, 0.58, 20.773], [0.895, 4.032, 18.467], [8.274, 7.578, 20.77], [4.492, 0.573, 22.156], [10.228, 8.397, 17.661], [9.742, 4.076, 22.168], [3.022, 7.57, 20.763], [5.091, 3.749, 16.933], [5.741, 5.528, 15.367], [0.502, 0.586, 20.575], [7.007, 2.515, 18.936], [9.862, 4.83, 17.769], [4.494, 4.071, 22.162], [4.472, 9.582, 16.302], [7.636, 4.204, 11.936], [5.782, 2.325, 22.536], [0.437, 1.031, 14.605], [0.498, 4.073, 20.585], [9.742, 7.576, 22.157], [6.489, 7.554, 18.261], [9.332, 1.408, 16.141], [3.343, 2.319, 22.591], [6.342, 8.374, 16.35], [6.952, 5.683, 18.917], [0.534, 9.328, 22.519], [8.25, 3.042, 16.248], [1.911, 9.324, 21.052], [0.5, 7.572, 20.574], [3.026, 0.576, 20.766], [3.344, 9.321, 22.577], [3.827, 8.007, 15.228], [6.426, 0.7, 18.404], [1.549, 0.715, 17.972], [4.454, 8.613, 18.106], [8.593, 5.831, 22.59], [9.746, 0.577, 22.16], [5.753, 0.583, 20.577], [1.906, 2.323, 21.065], [10.248, 10.412, 17.5], [5.782, 9.324, 22.524], [2.452, 0.083, 16.131], [7.158, 5.826, 21.062], [6.543, 3.604, 15.177], [8.274, 4.077, 20.782], [3.069, 5.25, 15.702], [3.344, 5.826, 22.588], [2.869, 7.447, 18.378], [7.161, 9.328, 21.06], [2.073, 2.34, 18.987], [6.97, 9.367, 19.013], [2.326, 6.851, 14.779], [4.759, 0.716, 17.472], [4.491, 7.571, 22.152], [1.906, 5.821, 21.064], [8.595, 9.327, 22.588], [7.422, 9.639, 15.06], [0.533, 5.828, 22.536], [7.158, 2.327, 21.067], [8.555, 7.615, 17.994], [2.594, 7.046, 12.778], [1.764, 9.253, 18.837], [5.535, 10.19, 14.69], [2.005, 5.667, 18.929], [4.518, 6.163, 17.74], [7.659, 0.349, 16.789], [7.94, 3.972, 13.809], [8.594, 2.326, 22.596], [5.782, 5.825, 22.528], [0.534, 2.323, 22.539], [3.023, 4.072, 20.779], [9.676, 1.252, 12.859], [7.068, 8.21, 13.425], [5.569, 9.104, 12.724], [4.612, 1.046, 13.446], [5.614, 0.243, 12.03], [5.319, 2.502, 14.346], [6.801, 2.521, 11.208], [0.462, 2.331, 17.137], [8.323, 4.328, 18.64], [5.788, 7.223, 14.759], [2.121, 10.441, 11.488], [9.411, 4.685, 15.967], [5.732, 4.117, 18.691], [8.48, 0.693, 14.391]]}, "structure_after_r2SCAN": {"cell_angstrom": [10.5, 10.5, 28.0], "elements": "Si Si O O O O O Si O O Si O O O Si O O O Si O O Si Si O O O O Si O O O O Si O Si O Si O Si O O O O O Si O Si Si Si O O Si Si O O O O O O Si O O O O O Si O Si Si O Si O O O O Hf O Hf Hf Hf O O O O O O Hf Hf Hf O O O Hf Hf Hf O O O O O Hf O O O O Hf Hf O O Hf O Hf O O O Hf Hf O O O Hf Hf O O Hf O Hf Hf O Hf O Hf O O O O O O O O O O O O Mg O Li Mg O O O O Li Li Mg Li Mg O", "tags": "00011101010000001100100100011011000111101101111110000000010110110001011022212212211211211212211211212222111122221212121212111122212211111111222211111111111111", "positions_angstrom": [[7.484, 8.54, 6.369], [7.099, 0.85, 6.357], [1.597, 6.34, 6.026], [3.002, 0.188, 13.496], [4.084, 6.235, 10.73], [8.341, 0.349, 11.603], [4.735, 9.194, 9.035], [2.705, 6.957, 11.178], [6.748, 2.186, 5.491], [9.64, 2.818, 11.592], [2.865, 2.581, 6.494], [6.34, 3.605, 7.601], [8.898, 7.745, 6.415], [1.711, 3.65, 6.057], [1.023, 4.974, 6.668], [5.766, 0.5, 7.257], [9.606, 8.476, 15.264], [9.904, 4.64, 9.874], [5.43, 6.338, 6.132], [4.28, 2.982, 5.854], [5.663, 4.69, 12.309], [6.027, 9.98, 8.507], [9.657, 0.68, 8.187], [8.719, 8.41, 10.952], [5.428, 6.012, 7.747], [2.886, 7.628, 7.983], [1.308, 4.886, 8.27], [5.069, 4.861, 16.366], [1.374, 6.32, 10.531], [9.919, 5.189, 6.476], [6.743, 0.308, 9.644], [10.062, 7.512, 12.816], [6.574, 5.019, 8.384], [10.076, 2.051, 8.982], [5.82, 3.424, 6.06], [1.518, 3.103, 10.32], [6.8, 0.827, 11.16], [2.25, 7.2, 16.853], [10.67, 7.825, 14.228], [6.456, 7.503, 5.702], [3.16, 1.115, 10.425], [8.153, 6.013, 11.792], [7.07, 8.876, 7.917], [0.606, 6.48, 15.072], [4.932, 4.833, 10.89], [6.327, 4.899, 9.957], [8.522, 7.459, 12.233], [2.046, -0.171, 14.752], [9.426, 9.856, 10.862], [3.097, 2.569, 8.093], [2.08, 8.963, 5.897], [1.762, 10.338, 6.728], [2.645, 7.499, 6.378], [8.332, 1.097, 7.377], [2.472, 10.2, 8.171], [7.482, 9.965, 5.557], [10.321, 6.966, 8.427], [2.71, 8.547, 10.503], [4.007, 6.961, 5.689], [0.472, 5.754, 9.338], [1.509, 8.756, 14.421], [2.395, 1.121, 5.973], [9.579, 10.021, 9.279], [4.032, 3.643, 10.316], [0.201, 0.15, 7.057], [9.241, 6.435, 7.306], [7.943, 5.784, 7.997], [10.412, 3.091, 10.196], [3.154, 8.936, 8.905], [0.257, 10.282, 11.709], [2.961, 2.54, 9.749], [5.884, 4.93, 5.404], [6.486, 3.557, 20.518], [6.488, 7.058, 20.512], [9.014, 0.064, 20.712], [1.524, 3.551, 18.453], [9.011, 7.062, 20.709], [5.23, 0.058, 22.096], [10.62, 7.71, 16.963], [10.479, 3.56, 22.108], [3.76, 7.054, 20.703], [5.625, 3.423, 16.888], [6.314, 5.258, 15.383], [1.239, 0.07, 20.514], [7.644, 1.925, 18.876], [10.789, 4.594, 17.446], [5.231, 3.556, 22.101], [4.867, 9.243, 16.312], [7.624, 4.099, 11.959], [6.519, 1.81, 22.475], [0.809, 0.853, 14.866], [1.235, 3.558, 20.524], [10.48, 7.061, 22.096], [7.024, 7.098, 18.119], [9.744, 1.131, 16.25], [4.08, 1.804, 22.53], [6.776, 8.153, 16.252], [7.568, 5.209, 18.809], [1.271, 8.812, 22.458], [8.821, 2.89, 16.28], [2.648, 8.808, 20.991], [1.237, 7.056, 20.514], [3.764, 0.061, 20.705], [4.081, 8.806, 22.516], [4.336, 7.728, 14.986], [6.963, 0.14, 18.412], [1.848, 0.13, 18.211], [5.054, 8.236, 18.104], [9.33, 5.316, 22.529], [10.483, 0.062, 22.099], [6.49, 0.068, 20.516], [2.644, 1.808, 21.004], [10.774, 9.651, 17.398], [6.519, 8.809, 22.463], [2.849, -0.29, 16.208], [7.896, 5.31, 21.001], [7.097, 3.328, 15.188], [9.011, 3.561, 20.721], [3.636, 4.966, 15.588], [4.081, 5.311, 22.527], [3.473, 7.027, 18.418], [7.898, 8.812, 21.0], [2.717, 1.838, 18.891], [7.672, 8.808, 18.937], [2.814, 6.609, 14.806], [5.374, 0.351, 17.376], [5.228, 7.055, 22.091], [2.643, 5.305, 21.003], [9.332, 8.811, 22.527], [7.738, 9.519, 14.975], [1.27, 5.312, 22.475], [7.895, 1.812, 21.006], [8.992, 6.965, 17.496], [2.609, 6.879, 12.788], [2.591, 8.857, 18.896], [5.814, 10.003, 14.68], [2.715, 5.164, 18.886], [5.083, 5.855, 17.66], [8.185, -0.012, 16.784], [8.297, 3.957, 13.762], [9.332, 1.81, 22.535], [6.519, 5.309, 22.468], [1.271, 1.808, 22.478], [3.76, 3.557, 20.718], [9.714, 1.255, 12.798], [7.504, 8.129, 13.351], [5.778, 8.953, 12.86], [4.892, 0.908, 13.542], [5.71, 0.06, 12.027], [5.91, 2.317, 14.202], [6.841, 2.41, 11.227], [0.61, 1.776, 17.636], [9.055, 4.208, 18.03], [6.287, 6.95, 14.696], [2.274, 10.408, 11.576], [10.078, 4.608, 15.683], [6.474, 3.547, 18.62], [8.769, 0.655, 14.405]]}, "run_times": ["melt and quench of 2 cells with the learned potential PET-MAD, 64 runs (158 atoms): 2,810 to 4,881 s each on 4 vCPUs (AMD EPYC, Intel Xeon).", "r²SCAN relaxation, 128 runs (158 atoms): 86 to 916 s each on 16 vCPUs (AMD EPYC, Intel Xeon).", "HSE06 single point, 4 runs (158 atoms): 367 to 1,049 s each on 16 vCPUs (AMD EPYC, Intel Xeon)."]}